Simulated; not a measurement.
{"step": "Ta(HBr)(NH2)* → Ta(NH2)* + HBr*", "face": "ε-TaN(10-11)", "about": "Part of a network of reactions for the thermal atomic layer deposition of TaN on itself. The slab was cut from the crystal at rev-vdW-DF2's lattice (a = 5.210, c = 2.913 Å), and is 9.2 Å thick, with its lowest 58% of atoms held and N outermost. In rev-vdW-DF2 it had the lowest surface energy of 12 endings with the film's own formula, of 4 low-index faces that aren't polar, each in its smallest cell. In rev-vdW-DF2's tests of this slab with Cl, CO and an adatom, a finer k-mesh than the energies' moved an energy of adsorption by up to 0.02 eV (0.7%), a wider cell (where the site was the same) by 0.006 eV (0.3%), and more held layers by 0.03 eV (1.1%), where the percentages are of those energies' mean size. Vibrations are taken on a rigid slab, so by the reduced mass the stretch of a bond to one of its N, other than H's, can be a quarter or more too low. The film is taken to be this form of the crystal, though it may grow in another, or be amorphous.", "method": "Plane-wave PAW DFT in our DFT code. rev-vdW-DF2 made the structures and vibrations, from starts that learned potentials proposed, and r²SCAN+rVV10, optB88-vdW and RPBE are single points on those structures. optB88-vdW is close kin to rev-vdW-DF2, so their agreement shows little, and RPBE has no dispersion, so it binds large fragments too weakly. A star marks what is adsorbed. Each fragment is alone in its cell on a clean face, where a film that grows is crowded and rough. Energies are electronic, with no zero-point energy unless they say so. The slab is Ta48N48, with its lowest 56 atoms held, in a cell of 1.12 nm² by 27.5 Å, with a dipole correction. Its k-mesh is 2×2 shifted for structures and 3×3 shifted for energies, which are extrapolated from a Gaussian smearing of 0.2 eV. Each energy had a search for lower electronic states. rev-vdW-DF2's also tested for a magnet, and the other methods have spin only where it found one. Wavenumbers are with the slab held still, so by the reduced mass the stretch of a bond to one of its atoms is too low, by up to about half where that atom is much the lighter. Reactants and products are each at their lowest found, and apart, from runs that aren't among those timed here. Atoms count as bonded within 1.22 times the sum of their covalent radii plus 0.1 Å, and hollows of different stacking aren't told apart.", "search": "The learned potential PET-MAD began 18 scans and 40 guesses with the bonds half made, and refined the lowest, which it also tried at 24 other places. Another learned potential climbed from 32 copies of the lowest tops. DFT tried 2 of the lowest paths, and a lower one may exist. Moves between sites and conformers are taken to be faster than the step. One calculator jumped between all these structures, which is the likely cause of any warning on its trajectory's energy.", "known_errors": ["Against 15 barriers of small molecules on Ru, Rh, Ir and NiAl, derived from measurements (three are those of functionals that match molecular beams, one of them RPBE), the mean absolute error was 0.41 eV (46% of the mean size) in rev-vdW-DF2, 0.50 (55%) in r²SCAN+rVV10, 0.35 (39%) in optB88-vdW and 0.16 (18%) in RPBE. On average rev-vdW-DF2 put the 7 from the gas 0.56 eV (77%) too low, the 5 splittings on the surface 0.29 eV (31%) too low and the 3 recombinations 0.28 eV (22%) too high. In rev-vdW-DF2, 29 differences between them of over 0.2 eV (0.87 on average) were 58% off, and 86% had the right sign. So rev-vdW-DF2 missed our pass mark (0.2 eV and 25%, with differences under 50% off and 85% right in sign). RPBE met it. Trends between faces are barely tested. No measured case had a halogen, a precursor or a large ligand, or was on Mo or a silicide.", "In all 26 whole reactions that were checked against tabulated enthalpies (of metal halides, carbonyls and RuO₄), all four methods put the way from the gaseous precursor to the film too far uphill, by a mean 1.6 to 1.9 eV a molecule (47% to 57% of the mean size). Their spread doesn't show this error, and how it's shared among the steps is unknown.", "A random 162 steps were searched again on PET-MAD alone, about three times as hard and from another seed. In rev-vdW-DF2 its top was over 0.1 eV lower (about 14% of a typical barrier) in 24, and that much higher in 11. Only 10 of the lower ones were converged saddles that lead to the products, and those were at most 0.5 eV lower.", "As a test of the program alone, VASP made r²SCAN+rVV10 single points on the same structures for 1099 steps of smaller fragments without spin. Its barriers differed from our DFT code's by a mean 0.004 eV (0.6% of their mean size), and by at most 0.03."], "outcome": "The top is a saddle that was converged on DFT's forces, with a negative curvature along its mode. DFT relaxations from its two sides gave the structures before and after it. Those could stop at 0.05 eV/Å, so either may be a shelf and no true minimum.", "top_above_the_reactants_eV": {"rev-vdW-DF2": 0.48, "r²SCAN+rVV10": 0.52, "optB88-vdW": 0.47, "RPBE": 0.43, "range": "0.09 eV, 19% of their mean size (0.05 eV without RPBE)"}, "reaction_energy_eV": {"rev-vdW-DF2": -0.13, "r²SCAN+rVV10": -0.16, "optB88-vdW": -0.14, "RPBE": 0.04, "range": "0.20 eV, 170% of their mean size (0.03 eV without RPBE)", "signs": "differ, but only by RPBE's"}, "rates": {"about": "By transition-state theory, at kT/h over the highest in free energy of the top and the two sides, with no tunnelling, diffusion or count of equivalent paths. Where two fragments meet, a constant is per site, and is to be multiplied by both coverages. The adsorbate's atoms vibrate harmonically on a rigid slab, with imaginary modes and those under 50 cm⁻¹ raised to that, which understates the entropy of what is loosely bound.", "°C": [200, 300, 400], "forward": {"rev-vdW-DF2_zero_point_change_to_the_top_eV": -0.01, "rev-vdW-DF2_prefactor_over_the_top_at_300_°C_per_s": "1.3e+13", "log10_rate_constant_per_s": {"rev-vdW-DF2": [8.0, 9.0, 9.6], "r²SCAN+rVV10": [7.6, 8.6, 9.3], "optB88-vdW": [8.1, 9.0, 9.7], "RPBE": [8.5, 9.4, 10.0], "range": [0.9, 0.8, 0.7], "range_without_RPBE": [0.5, 0.4, 0.4]}}, "backward": {"rev-vdW-DF2_zero_point_change_to_the_top_eV": -0.01, "rev-vdW-DF2_prefactor_over_the_top_at_300_°C_per_s": "1.7e+13", "log10_rate_constant_per_s": {"rev-vdW-DF2": [6.7, 7.9, 8.7], "r²SCAN+rVV10": [6.0, 7.3, 8.3], "optB88-vdW": [6.8, 7.9, 8.8], "RPBE": [9.0, 9.8, 10.4], "range": [3.0, 2.5, 2.1], "range_without_RPBE": [0.8, 0.6, 0.5]}}}, "in_rev-vdW-DF2": {"apart": {"Ta(HBr)(NH2)*": "Ta to 2 N and 4 Ta; N to 1 Ta", "Ta(NH2)*": "Ta to 2 N and 4 Ta; N to 1 Ta", "HBr*": "Br to 1 Ta"}, "along_the_path": {"before": {"eV_against_the_top_on_the_structures_mesh": -0.33, "parting_Ta1–Br2_Å": 2.71, "bonded": "Ta to 2 N and 4 Ta; N to 1 Ta"}, "top": {"eV_against_the_top_on_the_structures_mesh": 0.0, "parting_Ta1–Br2_Å": 3.74, "bonded": "Ta to 2 N and 4 Ta; N to 1 Ta"}, "after": {"eV_against_the_top_on_the_structures_mesh": -0.52, "parting_Ta1–Br2_Å": 5.09, "bonded": "Ta to 2 N and 4 Ta; Br to 1 Ta; N to 1 Ta"}}, "at_the_top": {"bonds_to_the_slab_Å": {"Ta1–N(s)": [1.96, 2.02], "Ta1–Ta(s)": [2.83, 2.88, 2.98, 3.43], "N4–Ta(s)": [2.3]}, "own_bonds_Å": {"Br2–H3": 1.45, "Ta1–N4": 2.11, "N4–H5": 1.02, "N4–H6": 1.03}, "bader_charge_e": 0.7, "bader_charges_e": {"Ta1": 1.33, "Br2": -0.15, "H3": 0.1, "N4": -1.33, "H5": 0.37, "H6": 0.37}, "work_function_eV": {"clean": 4.28, "with_it": 3.31}, "d_band_centre_of_the_bonded_atoms_when_clean_eV": 0.95, "largest_move_of_a_slab_atom_Å": 0.15, "wavenumbers_cm-1": "34i 7 42 70 113 146 180 188 233 276 492 547 633 669 1475 2369 3333 3438", "structure_Å": "Ta1 0.00 0.00 0.95; Br2 -1.83 -2.60 2.92; H3 -2.34 -2.38 4.26; N4 1.92 0.35 1.75; H5 2.46 -0.36 2.26; H6 2.26 1.28 2.03; Ta(s) -1.71 0.31 -1.28; Ta(s) 0.26 2.91 -0.85; Ta(s) 0.31 -2.35 -0.85; N(s) 0.39 0.86 -0.84; Ta(s) 2.49 0.20 -0.48; N(s) -1.25 -1.27 0.13"}}, "run_times": ["a search for a fragment's poses with the learned potential PET-MAD (102 atoms): 1,066 s on 16 vCPUs (Intel Xeon).", "a search for a step's saddles with the learned potential PET-MAD (102 atoms): 1,639 s on 16 vCPUs (AMD EPYC).", "rev-vdW-DF2 search for a saddle and its ends in our DFT code, with the learned potential PET-MAD choosing the steps, 2 runs (102 atoms): 4,091 to 4,842 s each on 16 vCPUs (Intel Xeon).", "rev-vdW-DF2 relaxation of a slab in our DFT code (96 atoms): 72 s on 16 vCPUs (AMD EPYC).", "rev-vdW-DF2 single point on a slab in our DFT code, with a search for lower electronic states, 3 runs (96 to 102 atoms): 88 to 794 s each on 16 vCPUs (AMD EPYC, Intel Xeon).", "r²SCAN+rVV10 single point on a slab in our DFT code, with a search for lower electronic states, 2 runs (96 to 102 atoms): 270 to 280 s each on 16 vCPUs (AMD EPYC).", "optB88-vdW single point on a slab in our DFT code, with a search for lower electronic states, 2 runs (96 to 102 atoms): 127 to 135 s each on 16 vCPUs (Intel Xeon).", "RPBE single point on a slab in our DFT code, with a search for lower electronic states, 2 runs (96 to 102 atoms): 103 to 150 s each on 16 vCPUs (Intel Xeon).", "searches for saddles and their ends with a learned potential, and not DFT (102 atoms): 44 s on one shared H100.", "rev-vdW-DF2 force constants of an adsorbate by finite differences in our DFT code (102 atoms): 996 s on 16 vCPUs (Intel Xeon)."]}